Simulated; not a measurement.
{"guest": "O", "face": "Al₃Ti(110)", "about": "O in place of Ti, from the face inwards. That bears on whether it gathers at the face of a growing film of Al3Ti, or is buried in it. The face was cut from the crystal with a = 3.83, c = 8.61 Å, with Al outermost.", "method": "Plane-wave PAW DFT in VASP 6.6.1, with its usual datasets at 450 eV. rev-vdW-DF2 made the structures, from the proposals of the learned potential PET-MAD. RPBE, BEEF-vdW and r²SCAN+rVV10 are single points on those, with all lengths scaled to each one's own lattice. The face is an ideal one, in a small cell with no other defect, and energies are electronic unless they say otherwise. The slab is Al42Ti12, 10.8 Å thick with its lowest 18 atoms held, in a cell of 0.70 nm² by 24.3 Å. Its k-mesh is 3×3 for structures and 4×4 shifted for energies, which are extrapolated from a Gaussian smearing of 0.2 eV, and have a dipole correction. The slab's runs have no spin, and each state was tested for a magnet from one start in rev-vdW-DF2. Against rev-vdW-DF2's, lengths are +1.0% in RPBE, +0.1% in BEEF-vdW, -0.4% in r²SCAN+rVV10. The guest is counted from H2O less H2, in the gas, and the atom that it replaces from solid Ti, which needn't be in equilibrium with this compound.", "search": "One Ti atom was replaced in each of 2 of its planes. At each site, PET-MAD relaxed 32 starts up to 1.5 Å off the site, and DFT the lowest one or two that stayed within 2.4 Å of it and left the other atoms on theirs. Any structure in which whole planes of the film had slid was set aside, even if lower, since these values are for the unfaulted film. The guest may be lower between the atoms, on top of the face, or where a neighbour has filled the site, none of which is sought here, and nor is any barrier.", "known_errors": ["Our check against measurements, mostly quoted ones, had only lone atoms in pure metals, with no halogen and only two on a lattice site. It added the interstitials' zero-point energies. For the deepest H's energy against the enthalpy of solution in the bulk, in 14 cases (H), rev-vdW-DF2 was off by a mean 0.11 eV (24% of their mean size), and by 21% in the changes between them, which met our mark. The first figure is 42% in RPBE, 52% in BEEF-vdW and 23% in r²SCAN+rVV10. For the face's state against the deepest, beside the enthalpy of segregation, in 15 cases (C, S, Si and H), rev-vdW-DF2 was off by a mean 0.29 eV (23% of their mean size), and by 56% in the changes between them, which missed our mark. The first figure is 25% in RPBE, 25% in BEEF-vdW and 30% in r²SCAN+rVV10. Those on a lattice site were off by 0.70 eV (50%) and 0.75 eV (79%), against measurements that we had marked beforehand as weak.", "In random samples, the differences between a case's states and tops moved by a mean 0.01 eV (1% of their mean size) and at most 0.10 eV, in 174 cases, with two more k-points each way in rev-vdW-DF2. Lone atoms' formation energies then moved by a mean 0.01 eV (1% of their mean size) and at most 0.14 eV, in 171 cases. The Bader charges' grid wasn't tested.", "Our DFT code, a second code with its own datasets, differed on the energies between states and tops by a mean 0.02 eV (1% of their mean size) and at most 0.14 eV, in 122 cases, and in r²SCAN+rVV10 by a mean 0.02 eV (1% of their mean size) and at most 0.15 eV, in 122 cases. It didn't repeat the formation energies.", "On lattice sites, a larger slab moved those differences in rev-vdW-DF2 by a mean 0.11 eV (13% of their mean size) and at most 0.53 eV, in 18 cases, and the formation energies by a mean 0.09 eV (5% of their mean size) and at most 0.59 eV, in 20 cases.", "Between the atoms, a larger slab moved those differences in rev-vdW-DF2 by a mean 0.08 eV (4% of their mean size) and at most 0.37 eV, in 9 cases, and the formation energies by a mean 0.05 eV (4% of their mean size) and at most 0.20 eV, in 9 cases.", "With three times the starts, on the same potential, 1 of 119 states and 1 of 15 tops were new or over 0.05 eV lower."], "sites": [{"site_under_the_outermost_atoms_Å": 1.3, "the_guest_lies": "beside or over the vacancy, rather than in it", "formation_energy_eV": {"rev-vdW-DF2": 0.6, "RPBE": 1.17, "BEEF-vdW": 0.83, "r²SCAN+rVV10": 0.95, "range": "0.57 eV, 64% of their mean size", "signs": "agree"}, "energy_over_that_at_4.0_Å_eV": {"rev-vdW-DF2": -0.56, "RPBE": -0.56, "BEEF-vdW": -0.69, "r²SCAN+rVV10": -0.56, "range": "0.13 eV, 22% of their mean size", "signs": "agree"}, "in_rev-vdW-DF2": {"move_off_the_site_Å": 1.83, "height_over_the_clean_face's_outermost_atoms_Å": -0.06, "nearest_neighbours_Å": {"Al": [1.85, 1.86, 1.86]}, "bader_charge_e": -1.75, "largest_move_of_a_film_atom_Å": 0.44, "it_and_its_neighbours_Å": "O 0.00 0.00 -0.06; Al 1.15 0.61 -1.37; Al 0.57 -1.77 0.08; Al -1.13 1.47 0.08"}}, {"site_under_the_outermost_atoms_Å": 4.0, "the_guest_lies": "beside or over the vacancy, rather than in it", "formation_energy_eV": {"rev-vdW-DF2": 1.16, "RPBE": 1.73, "BEEF-vdW": 1.52, "r²SCAN+rVV10": 1.51, "range": "0.57 eV, 39% of their mean size", "signs": "agree"}, "in_rev-vdW-DF2": {"move_off_the_site_Å": 1.87, "height_over_the_clean_face's_outermost_atoms_Å": -2.73, "nearest_neighbours_Å": {"Al": [1.87, 1.88, 1.96], "Ti": [2.23]}, "bader_charge_e": -1.74, "largest_move_of_a_film_atom_Å": 0.25, "it_and_its_neighbours_Å": "O 0.00 0.00 -2.73; Al -1.03 1.55 -2.57; Al -0.84 -1.12 -3.99; Al 1.28 0.12 -1.25; Ti -1.12 -1.14 -1.18"}}], "doubts": ["Some of these results are doubtful; see the notes after them."], "notes_on_the_results": {"doubts": ["The state at 1.3 Å isn't the lowest that was found. A structure with the guest over 2.4 Å from the site lies 0.13 eV lower, in rev-vdW-DF2 on the structures' mesh, and such structures weren't sought for themselves."]}, "run_times": ["rev-vdW-DF2 single points on a crystal at several volumes in VASP, 2 runs (2 to 4 atoms): 539 to 546 s each on 16 vCPUs (AMD EPYC).", "RPBE single points on a crystal at several volumes in VASP, 2 runs (2 to 4 atoms): 60 to 63 s each on 16 vCPUs (AMD EPYC).", "BEEF-vdW single points on a crystal at several volumes in VASP, 2 runs (2 to 4 atoms): 542 to 553 s each on 16 vCPUs (AMD EPYC).", "r²SCAN+rVV10 single points on a crystal at several volumes in VASP, 2 runs (2 to 4 atoms): 160 to 242 s each on 16 vCPUs (AMD EPYC).", "a search with the learned potential PET-MAD, 3 runs (54 atoms): 29 to 75 s each on 16 vCPUs (AMD EPYC).", "rev-vdW-DF2 relaxation of a slab in VASP, with the learned potential PET-MAD choosing the steps, 6 runs (54 atoms): 409 to 1,564 s each on 16 vCPUs (AMD EPYC, Intel Xeon).", "rev-vdW-DF2 single point on a slab in VASP, with Bader's charges by critic2, 4 runs (54 atoms): 552 to 1,132 s each on 16 vCPUs (AMD EPYC).", "RPBE, BEEF-vdW and r²SCAN+rVV10 single points on a slab in VASP, 3 runs (54 atoms): 1,943 to 3,116 s each on 16 vCPUs (AMD EPYC).", "rev-vdW-DF2 test for spin in VASP, 3 runs (54 atoms): 953 to 1,123 s each on 16 vCPUs (AMD EPYC, Intel Xeon).", "rev-vdW-DF2 relaxation of a molecule, and its single points in four functionals, in VASP, 2 runs (2 to 3 atoms): 132 to 209 s each on 16 vCPUs (AMD EPYC)."]}